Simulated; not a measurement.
{"series": "The ions of RhOFₙ, in the gas", "what_changes": "the number of F ligands, n", "about": "These values are gathered from the members' own records, and the series may have further members that aren't given here. A pair of members is compared in the methods that have both. The methods disagree on it if two put it in opposite orders, each by more than any stated margin, and it's otherwise too close to tell if one is within that margin. Signs are counted likewise. A percentage is null where the mean size is within the margin. Agreement between methods doesn't show that they're right.", "quantities": [{"quantity": "the vertical ionisation energy, in eV", "methods_and_checks": ["Single points in PySCF, in a triple-zeta basis with diffuse functions (quadruple zeta for CCSD(T)), on ωB97X-D3(BJ) structures, with a shared spin–orbit shift and, unless the value is vertical, zero-point energy. A member may never have been made. The check that follows covers only the members that are marked as within it. On 24 measured vertical ionisation energies of transition metals' compounds (d⁰ and d¹⁰ halides and oxides, metallocenes and two carbonyls), ωB97M-V is off by a mean of 0.22 eV (2.3%), which passes the limit of 5% that was set beforehand, as do its trends."], "members": [{"member": "RhO", "ωB97M-V": 8.67, "PBE0-D3(BJ)": 8.81, "r²SCAN-D4": 8.86, "B2GP-PLYP-D3(BJ)": 8.89, "CCSD(T)": 8.65}, {"member": "RhOF", "note": "In the reference determinant of CCSD(T), RhOF⁺ at the neutral's structure is a mixture of spins (⟨S²⟩ is 1.25, against 0.75 for a pure doublet), which makes CCSD(T) and B2GP-PLYP-D3(BJ) less sure.", "ωB97M-V": 10.68, "PBE0-D3(BJ)": 10.58, "r²SCAN-D4": 10.23, "B2GP-PLYP-D3(BJ)": 11.26, "CCSD(T)": 10.43}, {"member": "RhOF2", "ωB97M-V": 11.68, "PBE0-D3(BJ)": 11.48, "r²SCAN-D4": 11.14, "B2GP-PLYP-D3(BJ)": 11.83, "CCSD(T)": 11.59}], "agreement": {"margin": 0.05, "all methods": {"on_each_member's_sign": {"agree": 3, "disagree": 0}, "on_each_pair's_order": {"agree": 3, "disagree": 0}}, "PBE0-D3(BJ) against ωB97M-V": {"on_each_member's_sign": {"agree": 3, "disagree": 0}, "on_each_pair's_order": {"agree": 3, "disagree": 0}, "mean_difference": -0.0533, "mean_absolute_difference_as_percent_of_the_mean_size": 1.4, "mean_absolute_difference_in_changes_between_members_as_percent_of_their_mean_size": 11.3}, "r²SCAN-D4 against ωB97M-V": {"on_each_member's_sign": {"agree": 3, "disagree": 0}, "on_each_pair's_order": {"agree": 3, "disagree": 0}, "mean_difference": -0.267, "mean_absolute_difference_as_percent_of_the_mean_size": 3.8, "mean_absolute_difference_in_changes_between_members_as_percent_of_their_mean_size": 24.3}, "B2GP-PLYP-D3(BJ) against ωB97M-V": {"on_each_member's_sign": {"agree": 3, "disagree": 0}, "on_each_pair's_order": {"agree": 3, "disagree": 0}, "mean_difference": 0.317, "mean_absolute_difference_as_percent_of_the_mean_size": 3.1, "mean_absolute_difference_in_changes_between_members_as_percent_of_their_mean_size": 14.3}, "CCSD(T) against ωB97M-V": {"on_each_member's_sign": {"agree": 3, "disagree": 0}, "on_each_pair's_order": {"agree": 3, "disagree": 0}, "mean_difference": -0.12, "mean_absolute_difference_as_percent_of_the_mean_size": 1.2, "mean_absolute_difference_in_changes_between_members_as_percent_of_their_mean_size": 7.6}}}, {"quantity": "the adiabatic ionisation energy, in eV", "methods_and_checks": ["Single points in PySCF, in a triple-zeta basis with diffuse functions (quadruple zeta for CCSD(T)), on ωB97X-D3(BJ) structures, with a shared spin–orbit shift and, unless the value is vertical, zero-point energy. A member may never have been made. Each ion has the lowest form that any start reached. Other isomers weren't searched for, and may lie lower. The check that follows covers only the members that are marked as within it. On 23 measured adiabatic ionisation energies of transition metals' compounds (small oxides, carbonyls, Cp compounds and three monofluorides), ωB97M-V is off by a mean of 0.22 eV (2.9%), which passes the limit of 5% that was set beforehand, as do its trends."], "members": [{"member": "RhO", "ωB97M-V": 8.6, "PBE0-D3(BJ)": 8.74, "r²SCAN-D4": 8.84, "B2GP-PLYP-D3(BJ)": 8.68, "CCSD(T)": 8.64}, {"member": "RhOF", "note": "In the reference determinant of B2GP-PLYP-D3(BJ), RhOF⁺ is a mixture of spins (⟨S²⟩ is 1.04, against 0.75 for a pure doublet), which makes B2GP-PLYP-D3(BJ) less sure.", "ωB97M-V": 10.32, "PBE0-D3(BJ)": 10.22, "r²SCAN-D4": 9.99, "B2GP-PLYP-D3(BJ)": 10.36, "CCSD(T)": 10.12}, {"member": "RhOF2", "note": "The triplet of RhOF2⁺ lies too close to its singlet to be sure of its spin.", "ωB97M-V": 11.48, "PBE0-D3(BJ)": 11.39, "r²SCAN-D4": 11.06, "B2GP-PLYP-D3(BJ)": 10.98, "CCSD(T)": 11.18}], "agreement": {"margin": 0.05, "all methods": {"on_each_member's_sign": {"agree": 3, "disagree": 0}, "on_each_pair's_order": {"agree": 3, "disagree": 0}}, "PBE0-D3(BJ) against ωB97M-V": {"on_each_member's_sign": {"agree": 3, "disagree": 0}, "on_each_pair's_order": {"agree": 3, "disagree": 0}, "mean_difference": -0.0167, "mean_absolute_difference_as_percent_of_the_mean_size": 1.1, "mean_absolute_difference_in_changes_between_members_as_percent_of_their_mean_size": 8.3}, "r²SCAN-D4 against ωB97M-V": {"on_each_member's_sign": {"agree": 3, "disagree": 0}, "on_each_pair's_order": {"agree": 3, "disagree": 0}, "mean_difference": -0.17, "mean_absolute_difference_as_percent_of_the_mean_size": 3.3, "mean_absolute_difference_in_changes_between_members_as_percent_of_their_mean_size": 22.9}, "B2GP-PLYP-D3(BJ) against ωB97M-V": {"on_each_member's_sign": {"agree": 3, "disagree": 0}, "on_each_pair's_order": {"agree": 3, "disagree": 0}, "mean_difference": -0.127, "mean_absolute_difference_as_percent_of_the_mean_size": 2.0, "mean_absolute_difference_in_changes_between_members_as_percent_of_their_mean_size": 20.1}, "CCSD(T) against ωB97M-V": {"on_each_member's_sign": {"agree": 3, "disagree": 0}, "on_each_pair's_order": {"agree": 3, "disagree": 0}, "mean_difference": -0.153, "mean_absolute_difference_as_percent_of_the_mean_size": 1.8, "mean_absolute_difference_in_changes_between_members_as_percent_of_their_mean_size": 11.8}}}, {"quantity": "the adiabatic electron affinity, in eV", "methods_and_checks": ["Single points in PySCF, in a triple-zeta basis with diffuse functions (quadruple zeta for CCSD(T)), on ωB97X-D3(BJ) structures, with a shared spin–orbit shift and, unless the value is vertical, zero-point energy. A member may never have been made. Each ion has the lowest form that any start reached. Other isomers weren't searched for, and may lie lower. The check that follows covers only the members that are marked as within it. On 36 measured adiabatic electron affinities of transition metals' compounds (mostly oxides and carbonyls, with only two halides), ωB97M-V is off by a mean of 0.20 eV (9.8%), which passes the limit of 12% that was set beforehand, as do its trends."], "members": [{"member": "RhO", "note": "It's within the check. ωB97M-V's adiabatic electron affinity is 0.38 eV (24%) below the measured value that our check had for this molecule. CCSD(T) is within 0.02 eV of it. ωB97M-V is 0.36 eV from CCSD(T) for this value, so the main value is unsure. Its own record has more doubts.", "ωB97M-V": 1.2, "PBE0-D3(BJ)": 1.31, "r²SCAN-D4": 1.53, "B2GP-PLYP-D3(BJ)": 1.45, "CCSD(T)": 1.56}, {"member": "RhOF", "ωB97M-V": 2.69, "PBE0-D3(BJ)": 2.68, "r²SCAN-D4": 2.7, "B2GP-PLYP-D3(BJ)": 2.71, "CCSD(T)": 2.73}, {"member": "RhOF2", "ωB97M-V": 3.28, "PBE0-D3(BJ)": 3.1, "r²SCAN-D4": 2.92, "B2GP-PLYP-D3(BJ)": 3.01, "CCSD(T)": 3.14}], "agreement": {"margin": 0.05, "all methods": {"on_each_member's_sign": {"agree": 3, "disagree": 0}, "on_each_pair's_order": {"agree": 3, "disagree": 0}}, "PBE0-D3(BJ) against ωB97M-V": {"on_each_member's_sign": {"agree": 3, "disagree": 0}, "on_each_pair's_order": {"agree": 3, "disagree": 0}, "mean_difference": -0.0267, "mean_absolute_difference_as_percent_of_the_mean_size": 4.2, "mean_absolute_difference_in_changes_between_members_as_percent_of_their_mean_size": 13.9}, "r²SCAN-D4 against ωB97M-V": {"on_each_member's_sign": {"agree": 3, "disagree": 0}, "on_each_pair's_order": {"agree": 3, "disagree": 0}, "mean_difference": -0.00667, "mean_absolute_difference_as_percent_of_the_mean_size": 9.8, "mean_absolute_difference_in_changes_between_members_as_percent_of_their_mean_size": 33.2}, "B2GP-PLYP-D3(BJ) against ωB97M-V": {"on_each_member's_sign": {"agree": 3, "disagree": 0}, "on_each_pair's_order": {"agree": 3, "disagree": 0}, "mean_difference": 0.0, "mean_absolute_difference_as_percent_of_the_mean_size": 7.5, "mean_absolute_difference_in_changes_between_members_as_percent_of_their_mean_size": 25.0}, "CCSD(T) against ωB97M-V": {"on_each_member's_sign": {"agree": 3, "disagree": 0}, "on_each_pair's_order": {"agree": 3, "disagree": 0}, "mean_difference": 0.0867, "mean_absolute_difference_as_percent_of_the_mean_size": 7.5, "mean_absolute_difference_in_changes_between_members_as_percent_of_their_mean_size": 24.0}}}, {"quantity": "the peak of the total cross section for ionisation by electrons, in Å²", "methods_and_checks": ["The binary-encounter-Bethe (BEB) model, on PySCF's Hartree–Fock orbitals with its threshold moved to DFT's ionisation energy, or on G₀W₀'s levels from ωB97X-D3(BJ). Both have core potentials beyond Ne. On 1 measured peak cross section of a transition metal's compound, BEB on Hartree–Fock's levels is off by 0.30 Å² (2.0%), but that is too few to judge."], "members": [{"member": "RhO", "BEB on Hartree–Fock's levels": 7.37, "BEB on G₀W₀'s levels": 8.58}, {"member": "RhOF", "BEB on Hartree–Fock's levels": 7.11, "BEB on G₀W₀'s levels": 8.47}, {"member": "RhOF2", "BEB on Hartree–Fock's levels": 6.98, "BEB on G₀W₀'s levels": 8.71}], "agreement": {"BEB on G₀W₀'s levels against BEB on Hartree–Fock's levels": {"on_each_member's_sign": {"agree": 3, "disagree": 0}, "on_each_pair's_order": {"agree": 1, "disagree": 2}, "mean_difference": 1.43, "mean_absolute_difference_as_percent_of_the_mean_size": 20.0, "mean_absolute_difference_in_changes_between_members_as_percent_of_their_mean_size": 133.3}}}, {"quantity": "the mean static electronic polarisability, in Å³", "methods_and_checks": ["ωB97M-V without its VV10 term, in PySCF, with all electrons in x2c-TZVPPall and diffuse functions. The polarisability is the electronic part alone, from the dipole in small static fields. The check that follows covers only the members that are marked as within it. On 16 measured polarisabilities (of hydrides, halides, three metallocenes and OsO4), ωB97M-V is off by a mean of 0.31 Å³ (3.6%), which passes the limit of 6% that was set beforehand, as do its trends."], "members": [{"member": "RhO", "ωB97M-V": 5.6}, {"member": "RhOF", "ωB97M-V": 5.01}, {"member": "RhOF2", "ωB97M-V": 5.54}]}]}